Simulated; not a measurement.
{"formula": "Bi2GeSe4", "space_group": "R3m", "property": "Pockels effect", "method": {"name": "r²SCAN perturbation theory for χ⁽²⁾, the Raman tensors and the Born charges, and r²SCAN+rVV10 finite displacements for the vibrations at Γ, in a clamped cell at 0 K and at low optical frequency", "program": "The DFT code, with our own scripts for combining those by Veithen, Gonze and Ghosez's formula", "known_error": "The error of these figures isn't known, since our tests against measurement counted no such run."}, "notes": ["Where a cation has a lone pair, as Pb, Bi and Sn can, r²SCAN can greatly overstate the polar distortion, as it did in PbTiO₃ and Sn₂P₂S₆.", "The remaining notes are on the crystal's structure and ground state.", "Without spin–orbit coupling, the gap in r²SCAN+rVV10 of a compound of Pb, Bi or Po can be far wider than the real one, as it is in PbTe and Bi₂Te₃.", "With spin–orbit coupling a gap in r²SCAN+rVV10 is usually too narrow, so it needn't be nearer the real one than the gap without."], "caution": "Some of these results are doubtful; see the notes after them.", "structure": {"cell": {"a": 4.068, "c": 39.996}, "sites": [["Bi", "3a", 0, 0, 0], ["Bi", "3a", 0, 0, 0.4317], ["Ge", "3a", 0, 0, 0.5709], ["Se", "3a", 0, 0, 0.1378], ["Se", "3a", 0, 0, 0.2927], ["Se", "3a", 0, 0, 0.7147], ["Se", "3a", 0, 0, 0.8736]], "relaxed_in": "r²SCAN+rVV10", "starting_structure": "a calculated one, made by putting other elements into a structure from the Materials Project or the Crystallography Open Database and relaxing it with the learned potential PET-OMat"}, "values": {"largest_r_pm_per_V": null, "largest_n3r_pm_per_V": null, "largest_n3r_over_the_permittivity_along_the_field_pm_per_V": null}, "ground_state": {"method": "r²SCAN+rVV10", "program": "dft", "energy_above_hull_meV_per_atom": 47, "magnetic_order": "none"}, "notes_on_the_results": {"notes": ["This run failed a check, so its figures are only in these notes, as calculated, and aren't given as values. In r²SCAN+rVV10 the least direct gap is only 0.39 eV, under our limit of 0.7 eV, below which a response of third order depends strongly on the gap, and may not be converged.", "The electrons' response keeps r²SCAN's own gap, which is about 0.5 eV on its k-mesh, though a mesh can miss the band edges. The cell is clamped, as above its acoustic resonances, so the part that a piezoelectric strain adds is left out.", "r in pm/V, with its electrons' and its ions' parts in brackets, and x along a and z along c: r₃₃ = −25.7 (−19.6, −6.11), r₅₁ = −19.4 (−18.1, −1.23), r₂₂ = +14.6 (+15.6, −1.02), r₁₃ = −14.2 (−13.2, −1.00), and symmetry gives the rest.", "The largest coefficient for any polarisation of the light and direction of the field is 33.5 pm/V, for light polarised at θ = 50° from z and φ = 30° from x, and a field at θ = 56° from z and φ = 30° from x. The clamped permittivity along that field is 51.6.", "Of that coefficient, taken as positive, the electrons give +31.2 pm/V and the ions +2.27. The ions' largest parts come from the vibrations at 129 cm⁻¹ (+2.22 pm/V, with its kinetic energy 87% on Se), 35 cm⁻¹ (−1.63 pm/V, with 35% on Se, 35% on Ge and 30% on Bi) and 138 cm⁻¹ (−1.50 pm/V, with 86% on Se and 12% on Bi).", "The electrons' refractive index n at low frequency is 4.814 for light polarised across c and 4.107 along it. A field E changes the refractive index n by −n³rE/2.", "The product n³r reaches 3185 pm/V, for light polarised at θ = 62° from z and φ = 30° from x, and a field at θ = 59° from z and φ = 30° from x. There n is 4.633 and r is 32.0 pm/V, of which the electrons give +30.8 pm/V and the ions +1.26. The ions' largest parts come from the vibrations at 129 cm⁻¹ (+2.22 pm/V, with its kinetic energy 87% on Se) and 35 cm⁻¹ (−1.79 pm/V, with 35% on Se, 35% on Ge and 30% on Bi).", "The ratio of n³r to the clamped permittivity along the field reaches 94.7 pm/V, for light polarised at θ = 58° from z and φ = 30° from x, and a field at θ = 15° from z and φ = 30° from x. There n is 4.579, the clamped permittivity is 24.5, and r is 24.2 pm/V, of which the electrons give +21.7 pm/V and the ions +2.45. The ions' largest parts come from the vibrations at 174 cm⁻¹ (+1.02 pm/V, with its kinetic energy 68% on Se and 29% on Bi) and 129 cm⁻¹ (+0.71 pm/V, with 87% on Se).", "Spin–orbit coupling, which this response leaves out, closes the crystal's calculated gap, and if it closes the real one these values don't hold.", "The remaining notes are on the crystal's structure and ground state.", "Another structure of this formula, one built by analogy with a form of PbBi₂Se₄, in space group R-3m, lies 20 meV per atom below the crystal."]}, "run_times": {"this_property": ["r²SCAN DFPT Raman tensors and χ⁽²⁾ with their ground state (7 atoms, 64 k-points, 5,488-point k-mesh for the density and further k-points of its own for the field's response): 58 min on 16 vCPUs (AMD EPYC).", "r²SCAN+rVV10 finite-difference Γ-point phonons with their ground state (7 atoms, 256 k-points): 77 s on 16 vCPUs (AMD EPYC).", "r²SCAN DFPT permittivity and Born charges with their ground state (7 atoms, 256 k-points, 2,312-point k-mesh for the density and further k-points of its own for the field's response): 3.1 min on 16 vCPUs (AMD EPYC).", "Together these used 17 vCPU-hours."]}}